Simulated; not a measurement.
{"title": "Selective deposition: a molecule's loss from a full layer of BuSH [butanethiol] on amorphous Ta₂O₅ with 4.7 OH per nm², by H₂ [hydrogen]", "notation": "A star marks what is bound to the surface. Where an atom or a bond is called the face's, it may be the layer's.", "scope": "Only a few sorts of loss were searched, and “the by-product” is whatever leaves the layer. No other isomer of what leaves was searched.", "series": [{"series": "Selective deposition: a molecule's loss from a layer of BuSH [butanethiol] on each surface, by H₂ [hydrogen]", "what_changes": "the surface"}, {"series": "Selective deposition: a molecule's loss from a layer of each inhibitor on amorphous Ta₂O₅ with 4.7 OH per nm², by H₂ [hydrogen]", "what_changes": "the inhibitor"}, {"series": "Selective deposition: a molecule's loss from a layer of BuSH [butanethiol] on amorphous Ta₂O₅ with 4.7 OH per nm², by each co-reactant", "what_changes": "the co-reactant"}], "method": {"slab": "The slab was cut from a glass that the learned potential PET-MAD-S 1.6 quenched from the melt, and that r²SCAN+rVV10 relaxed to zero stress. Its lower part is held, and carries three split water molecules. That potential placed the water, and annealed the slab, and r²SCAN+rVV10 then chose among several forms. It carries a layer of C₄H₉S from BuSH, held by S–Ta bonds, in place of some of the face's OH (BuSH + OH* → C₄H₉S* + H₂O), with 4 in the cell, or 3.1 per nm². Learned potentials proposed that packing, and it's full by our own criterion. For each sort of loss up to three molecules were tried, from the half that the potential finds better held (or the nearest pairs, for a disulfide), and the easiest is given. A weaker one may go sooner, and the last ones later. For this record DFT relaxed all but the 49 held atoms of the slab's 150 (Ta₂₄C₁₆H₄₄S₄O₆₂), in a periodic cell of 11.13 by 11.42 Å at 92° (1.27 nm²) that is 32.5 Å high.", "dft": "Plane-wave PAW DFT, with a cutoff of 540 eV (around which the plane waves fade out), the Γ point alone, Gaussian smearing of 0.01 eV and a dipole correction. Each gas is one molecule in a box, at the same cutoff. Structures were converged on r²SCAN+rVV10's own forces, to 0.03 eV/Å unless a doubt says otherwise, by our optimiser, in which a learned potential only chooses the next point. Each energy is then a single point with a search for lower electronic states, magnetic ones included. The values in HSE06-D3(BJ), optB88-vdW, rev-vdW-DF2 and ωB97M-V are such single points on r²SCAN+rVV10's structures, and not those methods' own minima or saddles.", "search_for_poses": "The bound state is the lowest unreacted one that the searches for reactions met, so only places near the reacting sites were tried.", "search_for_reactions": "The sorts of reaction were chosen by rule, from the molecule's groups and the face's sites. Each was searched with the potential PET-MAD (PET-MAD-S 1.6, learned from r²SCAN without spin), with D3(BJ) added, from many docked starts at a few sites of each kind, by climbing from half-made bonds and by driving them. DFT followed the likeliest paths of the likeliest sorts, going by their tops and by how firmly their products are held. A product is its own path's, and a lower one may lie at another site. A saddle has a negative curvature in DFT, and was followed down on both sides. No barrier was searched for between the gas, the bound state and a path's own start. A lower path, or another reaction altogether, may exist.", "warnings": "The optimiser's points go through the program's interface for dynamics, which can warn of a trajectory's energy whenever the search jumps to an unrelated structure. A real change of electronic state at a given structure shows against its single point, and is then listed as a doubt.", "states": "All of these are r²SCAN+rVV10's, unless a key names another method. An atom's number is its place in the cell, and a bonded neighbour is any atom within about 1.3 times the sum of the covalent radii, which at a saddle can be a mere contact. Energies count from the surface before the step, with any arriving gas far away. An imaginary wavenumber is from DFT's curvature along a direction that the optimiser's model gave, so its size is a lower limit. A slab's gap and edges are those of the whole thin slab at its k-points, surface states and underside included, so they aren't the material's own. Where a molecule has no bound empty level, its LUMO is a state of its box. The dipole is the whole cell's, and is positive where its positive end is on top. Lists of vibrations hold the other atoms still, and so can give a smaller imaginary one. Positions are those of the molecule and the atoms that hold it, with the vacuum along +z."}, "known_errors": ["This method's transition states missed our check against measurements: r²SCAN+rVV10 put 18 of 19, mostly of small molecules on silicon and metals, lower against the gas than experiments do, and was off by 0.38 eV on average (76% of their mean size, or 3.7 decades in a rate at 250 °C), and rev-vdW-DF2 by 0.30 eV (59%). A second check judged r²SCAN+rVV10's mean errors by pass marks that we fixed beforehand. Its measurements are mostly of small molecules, and its desorptions mostly of weakly bound ones, near 200 K. The 55 free-energy barriers to desorption from metals were 22% off, mostly too high, which passes, but is no better than guessing one value for all (rev-vdW-DF2 was 30% off, mostly too low, and misses). Without Au and Ag r²SCAN+rVV10's error is 32%, which would miss. The 31 on bare oxides and graphite were 18% off, which passes (rev-vdW-DF2 was 29% off, and misses). The 20 prefactors of desorption were 1.5 decades off, mostly too high, which only just passes, but is no better than guessing one value for all. The 16 free-energy barriers to a first reaction on metals were 26% off, mostly too low, which misses (rev-vdW-DF2 was 26% off, mostly too low, and misses). The 14 free-energy barriers to a layer's decomposition on metals were 51% off, mostly too high, which misses, and is no better than guessing one value for all (rev-vdW-DF2 was 50% off, and misses). The worst was four times too high, in a perfect layer that left its fragments no free site, and 3 more layers gave no value. The 10 chances that a precursor reacts at a collision were 4.2 decades off, too high in 8, which misses, and is no better than guessing one value for all (rev-vdW-DF2 was 4.0 decades off, too high in 8, and misses). About half of those references are our estimates from the dose that saturates a face, whereas the calculation is for its best site. The 12 chances that H₂ or CH₄ reacts at a collision with a metal were 1.6 decades off, too high in 12, which passes (rev-vdW-DF2 was 1.0 decades off, too high in 10, and passes). The 43 full layers' densities were 27% off, which misses. On metals the outcome was right for 42 of 43 molecules that react on heating, and 18 of 27 that leave whole, which misses. Another 5 of its slowest cases hadn't ended. No rate was checked for a precursor of Mo, Ru or Hf, on a native oxide, or for any precursor on a layer.", "Outside the rates, energies are electronic ones, extrapolated to no smearing, with no zero-point, thermal or entropy terms and no spin–orbit coupling. They hold for this slab and coverage, and the slab's size wasn't varied for this case.", "The layer is one small, perfect patch, and its neighbours' rearranging adds noise to every energy. A molecule beside a gap, a step or an earlier loss may go much sooner. One that has made further bonds to the face or to its neighbours, which this layer leaves out, may go much later.", "These are calculated steps on ideal slabs, and no forecast of whether or where a film grows, even where the methods agree. A rule that we built on such steps called 22 of 50 published cases of selective deposition rightly (44%), where always saying “no selectivity” gets 25.", "The Ta₂O₅ slab isn't in its lowest form. The values here count from the slab as it was prepared, unless they say otherwise."], "doubts": ["This is one patch of 1.3 nm² of one glass, whose sites differ from each other and from other patches'."], "binding": {"value": {"quantity": "adsorption energy, which is negative where it binds. With its sign turned it's the barrier to desorption, if none lies in the way of adsorption", "eV": {"r²SCAN+rVV10": -0.06, "HSE06-D3(BJ)": -0.06, "optB88-vdW": -0.08, "rev-vdW-DF2": -0.04, "ωB97M-V": -0.1}, "agreement": "The slab's 5 methods with dispersion agree on the sign, and span 0.06 eV, about a value near zero."}, "held_by": "no bond or hydrogen bond, going by distances", "shortest_distances_Å": {"its H to the face's O": 2.48}, "states": {"the surface alone": {"bonded_neighbours_Å": {"O70": "Ta81 1.89, Ta60 1.98", "S127": "C126 1.82, Ta62 2.58, Ta77 2.66"}, "bader_charges_e": {"O70": -1.19, "S127": -0.59}, "gap_eV": {"r²SCAN+rVV10": 2.09, "HSE06-D3(BJ)": 2.85}, "band_edges_from_the_vacuum_eV": {"r²SCAN+rVV10": {"highest_filled": -5.35, "lowest_empty": -3.27}, "HSE06-D3(BJ)": {"highest_filled": -5.82, "lowest_empty": -2.97}}, "dipole_e_Å": 0.18}, "the free molecule": {"bonded_neighbours_Å": {"H151": "H152 0.74", "H152": "H151 0.74"}, "bader_charges_e": {"H151": 0.0, "H152": 0.0}, "homo_lumo_gap_eV": {"r²SCAN+rVV10": 10.91, "HSE06-D3(BJ)": 11.49}}, "the bound molecule": {"bonded_neighbours_Å": {"O70": "Ta81 1.88, Ta60 1.98", "S127": "C126 1.83, Ta62 2.59, Ta77 2.66", "H151": "H152 0.74", "H152": "H151 0.74"}, "bader_charges_e": {"O70": -1.2, "S127": -0.59, "H151": -0.01, "H152": 0.01, "sum over the atoms from the gas": 0.0}, "gap_eV": {"r²SCAN+rVV10": 2.08, "HSE06-D3(BJ)": 2.84}, "dipole_e_Å": 0.17}}, "vibrations": {"method": "r²SCAN+rVV10, harmonic, with imaginary wavenumbers written as negative", "moving_atoms": "H2", "zero_point_energy_less_the_reactants_eV": 0.08, "wavenumbers_per_cm": [4386, 398, 307, 265, 172, 140]}, "positions_Å": "Ta60 3.07 11.81 14.09; Ta62 -3.01 10.17 14.23; O70 3.07 10.08 15.05; Ta77 -4.96 11.86 16.09; Ta81 4.15 8.54 15.07; C126 -2.53 9.59 17.81; S127 -2.50 10.99 16.63; H151 0.10 10.02 15.58; H152 0.66 9.58 15.38"}, "reactions": [{"sort": "the group's replacement by the co-reactant", "equation": "C₄H₉S* + H₂ → BuSH + H*", "reacting_bonds": {"where_the_path's_search_began": "at a Ta atom bonded to four O and one S, for the first molecule that was tried", "bonds_to_form": ["H152–S113", "H151–Ta72"], "bonds_to_break": ["H151–H152"], "bonds_free_to_break_or_stay": ["S113–Ta72"]}, "outcome": "One saddle was found on the path.", "values": [{"quantity": "barrier, from the bound molecule to the highest saddle", "eV": {"r²SCAN+rVV10": 1.19, "HSE06-D3(BJ)": 1.23, "optB88-vdW": 1.28, "rev-vdW-DF2": 1.22, "ωB97M-V": 1.34}, "agreement": "The slab's 5 methods with dispersion span 0.15 eV, or 13% of r²SCAN+rVV10's value."}, {"quantity": "energy of the highest saddle, from the reactants apart", "eV": {"r²SCAN+rVV10": 1.13, "HSE06-D3(BJ)": 1.18, "optB88-vdW": 1.2, "rev-vdW-DF2": 1.18, "ωB97M-V": 1.24}, "agreement": "The slab's 5 methods with dispersion agree on the sign, and span 0.11 eV, or 10% of r²SCAN+rVV10's value."}, {"quantity": "reaction energy with all the products on the surface, from the reactants apart", "eV": {"r²SCAN+rVV10": 0.73, "HSE06-D3(BJ)": 0.68, "optB88-vdW": 0.77, "rev-vdW-DF2": 0.79, "ωB97M-V": 0.56}, "agreement": "The slab's 5 methods with dispersion agree on the sign, and span 0.23 eV, or 32% of r²SCAN+rVV10's value."}, {"quantity": "reaction energy with the by-product in the gas, from the reactants apart", "eV": {"r²SCAN+rVV10": 1.56, "HSE06-D3(BJ)": 1.57, "optB88-vdW": 1.72, "rev-vdW-DF2": 1.51, "ωB97M-V": 1.46}, "agreement": "The slab's 5 methods with dispersion agree on the sign, and span 0.26 eV, or 17% of r²SCAN+rVV10's value."}, {"quantity": "desorption energy of the by-product, which includes the surface's relaxation afterwards, with no barrier searched for", "eV": {"r²SCAN+rVV10": 0.83, "HSE06-D3(BJ)": 0.89, "optB88-vdW": 0.95, "rev-vdW-DF2": 0.72, "ωB97M-V": 0.9}, "agreement": "The slab's 5 methods with dispersion agree on the sign, and span 0.23 eV, or 28% of r²SCAN+rVV10's value."}], "states": [{"state": "the path's start", "is": "a minimum", "energy_eV": 0.0, "lengths_Å": {"H152–S113": 3.15, "H151–Ta72": 5.1, "H151–H152": 0.74, "S113–Ta72": 2.36}}, {"state": "the saddle", "is": "a saddle", "energy_eV": 1.13, "lengths_Å": {"H152–S113": 1.53, "H151–Ta72": 1.9, "H151–H152": 1.18, "S113–Ta72": 2.65}, "angles_deg": {"H151–H152–S113": 152, "Ta72–S113–H152": 54, "H152–H151–Ta72": 85, "S113–Ta72–H151": 69}, "imaginary_wavenumber_per_cm": 642, "bonded_neighbours_Å": {"Ta72": "O56 1.88, O68 1.90, O66 1.93, O63 2.06, H151 1.90, H152 2.15, S113 2.65", "S113": "H152 1.53, C112 1.84, Ta72 2.65", "H151": "Ta72 1.90", "H152": "S113 1.53, Ta72 2.15"}, "bader_charges_e": {"Ta72": 2.84, "S113": -0.35, "H151": -0.4, "H152": 0.18}, "gap_eV": {"r²SCAN+rVV10": 2.1, "HSE06-D3(BJ)": 2.86}, "dipole_e_Å": 0.28}, {"state": "the path's end", "is": "a minimum", "energy_eV": 0.73, "lengths_Å": {"H152–S113": 1.34, "H151–Ta72": 1.78, "H151–H152": 2.44, "S113–Ta72": 2.76}, "bonded_neighbours_Å": {"Ta72": "H151 1.78, O56 1.86, O68 1.91, O66 1.98, O63 2.04, S113 2.76", "S113": "H152 1.34, C112 1.83, Ta72 2.76", "H151": "Ta72 1.78", "H152": "S113 1.34"}, "bader_charges_e": {"Ta72": 2.8, "S113": -0.03, "H151": -0.46, "H152": 0.0}, "gap_eV": {"r²SCAN+rVV10": 2.1, "HSE06-D3(BJ)": 2.87}, "dipole_e_Å": 0.39}, {"state": "the surface after the step", "is": "a minimum", "lengths_Å": {"H151–Ta72": 1.76}, "bonded_neighbours_Å": {"Ta72": "H151 1.76, O56 1.86, O68 1.89, O66 1.90, O63 2.04", "H151": "Ta72 1.76"}, "bader_charges_e": {"Ta72": 2.8, "H151": -0.43}, "gap_eV": {"r²SCAN+rVV10": 2.09, "HSE06-D3(BJ)": 2.86}, "band_edges_from_the_vacuum_eV": {"r²SCAN+rVV10": {"highest_filled": -5.65, "lowest_empty": -3.56}, "HSE06-D3(BJ)": {"highest_filled": -6.1, "lowest_empty": -3.24}}, "dipole_e_Å": -0.05}, {"state": "the leaving gas", "is": "a molecule of C₄H₁₀S", "lengths_Å": {"H152–S113": 1.34}, "bonded_neighbours_Å": {"S113": "H152 1.34, C112 1.82", "H152": "S113 1.34"}, "bader_charges_e": {"S113": 0.0, "H152": -0.06}, "homo_lumo_gap_eV": {"r²SCAN+rVV10": 5.38, "HSE06-D3(BJ)": 5.78}}], "vibrations_at_its_top": {"method": "r²SCAN+rVV10, harmonic, with imaginary wavenumbers written as negative", "moving_atoms": "C4H11OSTa", "zero_point_energy_less_the_reactants_eV": 0.08, "wavenumbers_per_cm": [3105, 3091, 3085, 3055, 3043, 3030, 3012, 3006, 2996, 1653, 1500, 1491, 1485, 1472, 1462, 1395, 1379, 1347, 1338, 1319, 1303, 1253, 1227, 1153, 1107, 1091, 1061, 1047, 1018, 921, 905, 782, 769, 735, 708, 556, 444, 404, 336, 321, 275, 269, 230, 219, 191, 163, 143, 115, 111, 90, 68, 55, 35, -633]}, "positions_Å": {"the saddle": "O56 9.30 3.07 14.73; O63 8.31 5.72 15.24; O66 6.37 4.19 15.12; O68 7.37 2.14 16.57; Ta72 8.06 3.79 15.95; C109 9.95 0.48 20.39; C110 8.60 1.18 20.26; C111 8.72 2.50 19.49; C112 7.38 3.19 19.35; S113 7.44 4.73 18.35; H114 10.37 0.29 19.40; H115 10.66 1.10 20.94; H116 9.86 -0.47 20.91; H117 8.18 1.37 21.25; H118 7.89 0.54 19.73; H119 9.43 3.16 19.99; H120 9.14 2.27 18.50; H121 7.00 3.51 20.33; H122 6.64 2.53 18.90; H151 9.61 4.29 16.92; H152 8.86 4.57 17.78", "the surface after the step": "O56 9.38 3.11 14.77; O63 8.32 5.65 15.17; O66 6.28 4.23 15.22; O68 7.31 2.15 16.57; Ta72 8.01 3.75 15.85; H151 8.52 4.33 17.43"}}], "rates": {"about": "Rates are by transition-state theory, from each named method's energies on r²SCAN+rVV10's structures, with a value for each temperature. The spread is the range of the methods' logarithms. rev-vdW-DF2 and optB88-vdW are close kin, so their agreement shows little. Gases are ideal, with their translation, rigid rotation, symmetry number and spin. Calculated vibrations are r²SCAN+rVV10's harmonic ones, of the whole molecule and of the surface's light atoms that it engages. A small imaginary one counts as real, and any under 50 cm⁻¹ is raised to that. Every site is taken to cover 0.2 nm², to match the calculated one, to ignore its neighbours and to trap each molecule that strikes it while it's empty. Desorption follows from that by detailed balance. “At once” marks a constant over kT/h, about 10¹³ s⁻¹, where this theory fails and no spread is given. A reaction's rate is how fast an unreacted site is converted for good, if that were its only reaction. A layer's group that leaves as a molecule counts as lost only once it's in the gas. The rate includes the wait for a molecule, so it can't exceed the collisions, and methods that all reach that limit may still differ on the barrier. Tunnelling, other conformers and a weakly bound molecule's free gliding are left out, so the spread isn't the whole error. These are single steps on an ideal face, and not rates of growth.", "celsius": [150, 250, 350, 450], "gas_pressure_Pa": 10, "log10_collisions_with_a_site_per_second": [5.3, 5.2, 5.2, 5.1], "the_whole_molecule": {"vibrations": "calculated", "entropy_of_adsorption_J_per_mol_K_at_250_C_and_1_bar": -87, "desorption": {"log10_rate_constant_per_second": {"r²SCAN+rVV10": ["at once", "at once", "at once", "at once"], "rev-vdW-DF2": ["at once", "at once", "at once", "at once"], "optB88-vdW": ["at once", "at once", "at once", "at once"], "HSE06-D3(BJ)": ["at once", "at once", "at once", "at once"], "ωB97M-V": ["at once", "at once", "at once", "at once"]}}, "log10_share_of_sites_taken_if_it_did_not_react": {"r²SCAN+rVV10": [-8.7, -8.7, -8.7, -8.6], "rev-vdW-DF2": [-9.0, -8.9, -8.8, -8.8], "optB88-vdW": [-8.4, -8.5, -8.5, -8.5], "HSE06-D3(BJ)": [-8.7, -8.7, -8.7, -8.6], "ωB97M-V": [-8.2, -8.3, -8.3, -8.3], "spread": [0.8, 0.6, 0.5, 0.5]}}, "reactions": [{"equation": "C₄H₉S* + H₂ → BuSH + H*", "vibrations": "calculated", "over_its_transition_state_from_the_bound_molecule": {"log10_prefactor_per_second_at_250_C": 10.9, "arrhenius_activation_energy_eV_at_250_C": {"r²SCAN+rVV10": 1.13, "rev-vdW-DF2": 1.15, "optB88-vdW": 1.22, "HSE06-D3(BJ)": 1.17, "ωB97M-V": 1.27}, "log10_rate_constant_per_second": {"r²SCAN+rVV10": [-2.5, 0.1, 1.8, 3.1], "rev-vdW-DF2": [-2.8, -0.2, 1.6, 2.9], "optB88-vdW": [-3.6, -0.8, 1.1, 2.4], "HSE06-D3(BJ)": [-3.0, -0.3, 1.5, 2.8], "ωB97M-V": [-4.3, -1.3, 0.6, 2.0], "spread": [1.8, 1.4, 1.2, 1.1]}}, "log10_reverse_rate_constant_per_second": {"r²SCAN+rVV10": [8.8, 9.6, 10.1, 10.5], "rev-vdW-DF2": [8.9, 9.6, 10.1, 10.5], "optB88-vdW": [8.5, 9.3, 9.8, 10.2], "HSE06-D3(BJ)": [7.7, 8.7, 9.3, 9.8], "ωB97M-V": [5.5, 6.9, 7.9, 8.5], "spread": [3.4, 2.7, 2.2, 2.0]}, "desorption_of_its_by_product": {"log10_prefactor_per_second_at_250_C": 17.9, "arrhenius_activation_energy_eV_at_250_C": {"r²SCAN+rVV10": 0.71, "rev-vdW-DF2": 0.6, "optB88-vdW": 0.83, "HSE06-D3(BJ)": 0.77, "ωB97M-V": 0.78}, "log10_rate_constant_per_second": {"r²SCAN+rVV10": [9.4, 11.0, 12.1, 12.9], "rev-vdW-DF2": [10.7, 12.1, 13.0, "at once"], "optB88-vdW": [8.0, 9.9, 11.2, 12.1], "HSE06-D3(BJ)": [8.7, 10.5, 11.6, 12.5], "ωB97M-V": [8.6, 10.4, 11.6, 12.4], "spread": [2.7, 2.2, 1.8, null]}}, "log10_chance_that_a_colliding_molecule_reacts_before_it_leaves": {"r²SCAN+rVV10": [-16.6, -13.8, -12.0, -10.7], "rev-vdW-DF2": [-17.0, -14.3, -12.4, -11.0], "optB88-vdW": [-17.9, -14.6, -12.6, -11.2], "HSE06-D3(BJ)": [-17.0, -14.3, -12.4, -11.0], "ωB97M-V": [-17.7, -14.8, -12.9, -11.4], "spread": [1.3, 1.0, 0.9, 0.7]}, "log10_rate_per_site_per_second": {"r²SCAN+rVV10": [-11.3, -8.6, -6.8, -5.6], "rev-vdW-DF2": [-11.8, -9.1, -7.2, -5.9], "optB88-vdW": [-12.6, -9.4, -7.4, -6.0], "HSE06-D3(BJ)": [-11.8, -9.0, -7.2, -5.9], "ωB97M-V": [-12.4, -9.6, -7.7, -6.3], "spread": [1.3, 1.0, 0.9, 0.7]}}]}, "run_times": ["r²SCAN+rVV10 relaxation, with the learned potential PET-MAD choosing the steps, 5 runs (137 to 152 atoms): 80 to 215 s each on 16 vCPUs (AMD EPYC).", "r²SCAN+rVV10 single point, with a search for lower electronic states, 8 runs (137 to 152 atoms): 140 to 252 s each on 16 vCPUs (AMD EPYC).", "r²SCAN+rVV10 relaxation of a molecule in the DFT code, with the learned potential PET-MAD choosing the steps, 2 runs (2 to 15 atoms): 13 to 65 s each on 8 vCPUs (AMD EPYC).", "r²SCAN+rVV10 single point of a molecule in the DFT code, with a search for lower electronic states, 2 runs (2 to 15 atoms): 18 to 61 s each on 8 vCPUs (AMD EPYC).", "search for the step's paths with the learned potential PET-MAD and D3(BJ) (152 atoms): 1,347 s on 32 vCPUs (Intel Xeon).", "r²SCAN+rVV10 search for saddles and their ends in the DFT code, with the learned potential PET-MAD choosing the steps (152 atoms): 1,059 s on 16 vCPUs (AMD EPYC).", "anneals by molecular dynamics, and relaxations with a learned potential, and not DFT (137 atoms): 31 s on one shared H100.", "rev-vdW-DF2 single point of a molecule in the DFT code, with a search for lower electronic states, 2 runs (2 to 15 atoms): 10 to 39 s each on 8 vCPUs (AMD EPYC, Intel Xeon).", "optB88-vdW single point of a molecule in the DFT code, with a search for lower electronic states, 2 runs (2 to 15 atoms): 10 to 50 s each on 8 vCPUs (AMD EPYC, Intel Xeon).", "HSE06-D3(BJ) single point of a molecule in the DFT code, with a search for lower electronic states, 2 runs (2 to 15 atoms): 9 to 68 s each on 8 vCPUs (AMD EPYC, Intel Xeon).", "ωB97M-V single point of a molecule in the DFT code, with a search for lower electronic states, 2 runs (2 to 15 atoms): 25 to 148 s each on 8 vCPUs (AMD EPYC, Intel Xeon).", "rev-vdW-DF2 single point, with a search for lower electronic states (150 atoms): 89 s on 16 vCPUs (AMD EPYC).", "optB88-vdW single point, with a search for lower electronic states (150 atoms): 107 s on 16 vCPUs (AMD EPYC).", "HSE06-D3(BJ) single point, with a search for lower electronic states (150 atoms): 20 s on one H200.", "ωB97M-V single point, with a search for lower electronic states (150 atoms): 51 s on one H200.", "rev-vdW-DF2 single points on 4 structures in the DFT code, with a search for lower electronic states (152 atoms): 366 s on 16 vCPUs (AMD EPYC).", "optB88-vdW single points on 4 structures in the DFT code, with a search for lower electronic states (152 atoms): 255 s on 16 vCPUs (AMD EPYC).", "HSE06-D3(BJ) single points on 4 structures in the DFT code, with a search for lower electronic states (152 atoms): 82 s on one H200.", "ωB97M-V single points on 4 structures in the DFT code, with a search for lower electronic states (152 atoms): 210 s on one H200.", "r²SCAN+rVV10 force constants by finite differences in the DFT code, 9 runs (137 to 152 atoms): 137 to 1,446 s each on 16 vCPUs (AMD EPYC, Intel Xeon).", "r²SCAN+rVV10 force constants by finite differences in the DFT code, 2 runs (2 to 15 atoms): 25 to 826 s each on 8 vCPUs (AMD EPYC)."]}